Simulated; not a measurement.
{"formula": "Pt9ZnAl2", "space_group": "P4/mmm", "property": "Bader charges", "method": {"name": "r²SCAN, with Bader's analysis of the density", "program": "our DFT code", "known_error": "In our tests on over 100 crystals, our DFT code's and VASP's mean charges of an element differed by 0.01 e in the median, and by about 0.3 e at most, in perchlorates, where our DFT code's match a calculation with all the electrons."}, "notes": ["Sites are numbered by element in the order of the structure's list, and are given only where an element's atoms differ by 0.05 e or more.", "A Bader charge is not an oxidation state: in a salt it's usually smaller, and in an alloy it also counts how the atoms share the space.", "Our own script averages the atoms' charges, and gives any maximum of the density on a bond between two like atoms of a non-metal or metalloid to those atoms.", "Electrons between the atoms, as in an electride, count as an atom's unless the density has a maximum there.", "The values leave out spin–orbit coupling."], "values": {"mean_charges_e": {"Pt": -0.57, "Zn": 0.79, "Al": 2.19}, "charges_of_unlike_sites_e": {"Pt1": -0.3, "Pt2": -0.69, "Pt3": -0.69, "Pt4": -0.53}, "mean_basin_volumes_Å3": {"Pt": 17.4, "Zn": 9.8, "Al": 5.0}}, "structure": {"cell": {"a": 3.895, "c": 11.658}, "sites": [["Pt", "1a", 0, 0, 0], ["Pt", "2e", 0, 0.5, 0.5], ["Pt", "2g", 0, 0, 0.3345], ["Pt", "4i", 0, 0.5, 0.1686], ["Zn", "1c", 0.5, 0.5, 0], ["Al", "2h", 0.5, 0.5, 0.3304]], "relaxed_in": "r²SCAN", "starting_structure": "a calculated one from the Alexandria database"}, "ground_state": {"method": "r²SCAN", "program": "our DFT code", "energy_above_hull_meV_per_atom": 11, "magnetic_order": "none"}, "run_times": {"this_property": ["Our DFT code, r²SCAN single point with Bader charges (12 atoms, 486 k-points): 31 s on 4 vCPUs (AMD EPYC)."]}}